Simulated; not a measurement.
{"formula": "Cu2GeSe3", "space_group": "Cc", "property": "point defect", "of": {"defect": "V on Cu's site", "site": ["Cu", "4a", 0.0117, 0.2521, 0.5025]}, "method": {"name": "HSE06 supercell at one k-point, with the atoms held where r²SCAN left them after a search in PBEsol, and corrected for its size", "program": "VASP 6.6.1, with our DFT code for the band gap and the permittivities, our DFT code for the step to the valence-band top, and pydefect 0.10.1 for the correction", "known_error": "Twelve levels of V to Ni in five semiconductors, none an oxide or halide, lay 0.2 eV too near the valence band on average and up to 0.75; those tests had no host whose gap r²SCAN closes. Any check of this hybrid's levels against measurement, here or in the notes, used r²SCAN's step from the supercell's highest filled level to the valence-band top. None was repeated with the hybrid's own step, which is used here. That step is calculated in our DFT code, and is taken to be the same in VASP."}, "notes": ["Where V has a partly filled d or f shell, its levels are less sure, since its structures and spins are r²SCAN's, and a hybrid too can misplace such a shell.", "Only the nearest neighbours are listed, so longer bonds may be left out.", "The remaining notes are on the crystal's structure and ground state.", "r²SCAN puts Cu's and Ag's filled d levels too high, so such a compound's gap is typically 0.6 to 1.1 eV too narrow, and can close."], "caution": "Some of these results are doubtful; see the notes after them.", "values": {"host_band_gap_eV": 0.46, "stable_charges": [1, 0], "further_charges_may_be_stable": true, "transition_levels": [{"charges": "+1/0", "above_valence_band_eV": null, "below_conduction_band_eV": null}]}, "structure": {"cell": {"a": 6.784, "b": 11.822, "c": 6.826, "beta": 109.16}, "sites": [["Cu", "4a", 0, 0.0842, 0], ["Cu", "4a", 0.0117, 0.2521, 0.5025], ["Ge", "4a", 0.0228, 0.4129, 0.0196], ["Se", "4a", 0.3798, 0.0847, 0.1314], ["Se", "4a", 0.3851, 0.2498, 0.6321], ["Se", "4a", 0.3931, 0.4151, 0.1281]], "relaxed_in": "r²SCAN", "starting_structure": "a measured one from the Crystallography Open Database"}, "ground_state": {"method": "r²SCAN", "program": "our DFT code", "energy_above_hull_meV_per_atom": 12, "magnetic_order": "none"}, "notes_on_the_results": {"notes": ["Charges from +4 to −2 were calculated, in a supercell of 48 atoms whose images lie 10.4 Å apart. There, at one mean-value k-point, away from Γ, VASP relaxed 39 defect structures with PBEsol, and then, with r²SCAN, the best at each charge that the defect held. A relaxation stops, often at its first step in the second functional, once it is predicted to gain under 4 meV more in the first or 8 meV in the second, and that gain is counted. One that runs out of steps may have up to 50 meV left. The size correction (after Kumagai and Oba) uses a static permittivity of 14.4 to 19.3 by axis, from our DFT code's perturbation theory with r²SCAN. That functional gives this crystal a direct gap of only 0.12 eV, so the permittivity is a rough one, from a coarse k-mesh that avoids the points of high symmetry. Of two sites it is on the one that is lowest at a charge of +4, by 0.01 eV in PBEsol. Its other charges were started only there, and on another site its levels may differ.", "VASP then ran HSE06 on four of the defect's structures and on the perfect cell, with the atoms held. Those are the states that were stable in r²SCAN or might become so, and the hybrid hasn't tested any other charge. The valence-band top is the perfect cell's highest level, moved by HSE06's own step from its k-point to the true top, and the gap of 0.5 eV is HSE06's by our DFT code. The step from the perfect cell's highest filled level to the valence-band top is 0.09 eV, by two HSE06 runs in our DFT code on r²SCAN's structures: the perfect supercell at its one k-point, and the crystal's own cell on a k-mesh. Having only one k-point shifts that level, usually downwards through the exact exchange, and counting the step from it cancels that error.", "As the Fermi level rises through the gap, the defect's charge goes from +1 to 0. (+1/0) isn't settled: at a charge of 0, a further electron may well be held like the one before it, but this method can't show by how much. It isn't known whether the defect can turn negative.", "At a charge of +1, with three unpaired electrons and 87% of the atoms' spin on one V, it has 4 Se at 2.45 to 2.49 Å, where Cu had 4 Se at 2.40 Å.", "These further numbers aren't settled. By HSE06's own states, at +2, +1 and 0, (+1/0) lies 0.41 eV inside the conduction band. The energy of so spread an electron depends on the cell. At its one k-point, the perfect crystal's lowest empty level lies 0.66 eV above the conduction-band bottom, and the electron gains up to 0.13 eV by exchange with itself."]}, "run_times": {"this_property": ["Our DFT code, r²SCAN single point (12 atoms, 36 k-points): 11 s on 4 vCPUs (Intel Xeon 6975P-C).", "Our DFT code, HSE06 single point with band energies, 2 runs (12 atoms, 4×4×4 k-mesh): 3.0 min (bands at 4 k-points) and 3.8 min (bands at 5 k-points) on 16 vCPUs (AMD EPYC).", "Our DFT code, HSE06 single point (12 atoms, 4×4×4 k-mesh): 2.2 min on 16 vCPUs (AMD EPYC).", "Our DFT code, r²SCAN single point with band energies (12 atoms, 80 k-points, bands at 4 k-points): 23 s on 4 vCPUs (AMD EPYC).", "Our DFT code, r²SCAN DFPT permittivity and Born charges with their ground state (12 atoms, 36 k-points): 4.6 min on 16 vCPUs (AMD EPYC).", "Our DFT code, r²SCAN DFPT Γ-point phonons with their ground state (12 atoms, 36 k-points): 34 min on 16 vCPUs (AMD EPYC).", "pydefect, finite-size charge corrections, 40 runs: 2 to 3 s each on 4 vCPUs, summing to 82 s.", "Our DFT code, HSE06 single point of the perfect supercell for the step to the valence-band top (48 atoms, 1 k-point): 15 s on 16 vCPUs (Intel Xeon).", "Our DFT code, HSE06 single point with band edges for the step to the valence-band top (12 atoms, 100 k-points): 35 s on 16 vCPUs (Intel Xeon).", "Its runs, timed or not, include those on the perfect crystal, and the semilocal search for the defect's structures."]}}